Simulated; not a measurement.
{"formula": "MgSnN2", "space_group": "I-42d", "property": "Seebeck coefficient against doping and temperature", "of": {"carriers": "electrons"}, "method": {"name": "Boltzmann equation at a constant relaxation time, on r²SCAN's bands with spin–orbit coupling", "program": "The DFT code and BoltzTraP2 26.3.1", "known_error": "In our only tests with gaps over 1 eV in r²SCAN, on three oxides and TiCoSb, whose gaps reach 2.2 eV, it fell short of all 14 measured coefficients, typically by a third."}, "notes": ["BoltzTraP2 interpolated the bands from 247 k-points that symmetry leaves distinct, and misses further points near the edges by about 1 meV.", "Each mass is that of one parabolic band with as many electrons and the same conductivity or Seebeck coefficient.", "The values without an axis are for grains of all orientations side by side.", "While one sign of carrier conducts, the coefficient depends on how the relaxation time changes with energy, and not on its length. The second set of values has scattering in proportion to the density of states, which in doped crystals missed measurements by more, nearly always falling short, and sometimes had the wrong sign.", "The highest power factor is sought among the dopings of 10¹⁷ to 10²¹ per cm³ that give the coefficient the carriers' own sign, and leave the Fermi level within 0.5 eV of the gap.", "Doping only moves the Fermi level in the static crystal's bands, which is crude at 10²¹ per cm³. Phonon drag and polarons are left out, and whether the crystal can be so doped or so heated isn't calculated.", "The remaining notes are on the crystal's structure and ground state.", "The gap in r²SCAN is typically 20 to 30% too narrow, by our tests."], "caution": "Some of these results are doubtful; see the notes after them.", "structure": {"cell": {"a": 4.83, "c": 9.564}, "sites": [["Mg", "4a", 0, 0, 0], ["Sn", "4b", 0, 0, 0.5], ["N", "8d", 0.254, 0.25, 0.125]], "relaxed_in": "r²SCAN", "starting_structure": "a calculated one from the Open Quantum Materials Database"}, "values": {"net_doping_per_cm3": [1e+18, 1e+19, 1e+20, 1e+21], "seebeck_coefficient_microvolt_per_K": {"300 K": [-269, -104, -28, null], "600 K": [-360, -176, -57, null], "900 K": [-417, -227, -84, null]}, "seebeck_coefficient_with_scattering_by_density_of_states_microvolt_per_K": {"300 K": [-218, -67, -10, null], "600 K": [-304, -125, -22, null], "900 K": [-356, -169, -36, null]}, "seebeck_coefficient_by_axis_microvolt_per_K": {"a": {"300 K": [-269, -104, -28, null], "600 K": [-360, -176, -57, null], "900 K": [-417, -227, -83, null]}, "c": {"300 K": [-269, -104, -28, null], "600 K": [-360, -176, -57, null], "900 K": [-417, -227, -84, null]}}, "conductivity_over_relaxation_time_1e18_per_ohm_m_s": {"300 K": [0.16, 1.5, 11, null], "600 K": [0.14, 1.4, 11, null], "900 K": [0.13, 1.3, 11, null]}, "conductivity_over_relaxation_time_by_axis_1e18_per_ohm_m_s": {"a": {"300 K": [0.15, 1.5, 11, null], "600 K": [0.14, 1.4, 11, null], "900 K": [0.13, 1.3, 10, null]}, "c": {"300 K": [0.16, 1.5, 11, null], "600 K": [0.15, 1.4, 11, null], "900 K": [0.14, 1.3, 11, null]}}, "undoped_seebeck_coefficient_microvolt_per_K": {"900 K": -605}, "undoped_seebeck_coefficient_with_scattering_by_density_of_states_microvolt_per_K": {"900 K": -773}, "undoped_seebeck_coefficient_by_axis_microvolt_per_K": {"a": {"900 K": -610}, "c": {"900 K": -597}}, "undoped_conductivity_over_relaxation_time_1e18_per_ohm_m_s": {"900 K": 0.0012}, "undoped_conductivity_over_relaxation_time_by_axis_1e18_per_ohm_m_s": {"a": {"900 K": 0.0011}, "c": {"900 K": 0.0012}}, "undoped_carriers_of_each_sign_per_cm3": {"900 K": 7600000000000000.0}, "fermi_level_above_the_conduction_band_bottom_eV": {"300 K": [-0.01, 0.09, 0.37, null], "600 K": [-0.08, 0.06, 0.36, null], "900 K": [-0.18, 0.02, 0.35, null]}, "conductivity_mass_in_electron_masses": {"300 K": [0.18, 0.19, 0.26, null], "600 K": [0.2, 0.2, 0.26, null], "900 K": [0.21, 0.22, 0.27, null]}, "seebeck_mass_in_electron_masses": {"300 K": [0.17, 0.18, 0.2, null], "600 K": [0.18, 0.18, 0.21, null], "900 K": [0.18, 0.19, 0.21, null]}, "highest_power_factor_over_relaxation_time_1e10_W_per_m_K2_s": {"300 K": 1.6, "600 K": 4.5, "900 K": 8.1}, "doping_at_that_power_factor_per_cm3": {"300 K": 6e+18, "600 K": 2e+19, "900 K": 4e+19}, "seebeck_coefficient_at_that_power_factor_microvolt_per_K": {"300 K": -134, "600 K": -135, "900 K": -133}, "gap_of_these_bands_eV": 1.5}, "ground_state": {"method": "r²SCAN", "program": "dft", "energy_above_hull_meV_per_atom": 21, "magnetic_order": "none"}, "notes_on_the_results": {"notes": ["The bands have a gap of 1.50 eV, against a gap of 1.50 eV without spin–orbit coupling.", "Within 0.3 eV of their bottom, the conduction bands have minima at Γ (one valley).", "The undoped values hang on the gap, and the coefficient above all on the assumption that electrons and holes have the same relaxation time. At 900 K they hold only for a perfect crystal, since a real one's defects can outnumber so few carriers. At 900 K the coefficient can be tens of μV/K off, since the sums count no state over 18 kT from the Fermi level. At 300 and 600 K the gap is too wide for the sums to give them.", "A null Seebeck coefficient at one doping is where the Fermi level would lie over 0.5 eV beyond the gap, which wasn't calculated.", "The remaining notes are on the crystal's structure and ground state.", "The crystal lies 21 meV per atom above another structure of this formula, one from the Materials Project in space group Pna2_1."]}, "run_times": {"this_property": ["r²SCAN+SOC single point with band energies, 3 runs (8 atoms, 75 k-points): from 8 s (bands at 48 k-points) to 12 s (bands at 139 k-points) on 16 vCPUs (AMD EPYC), summing to 30 s.", "BoltzTraP2, band interpolation and Boltzmann transport (8 atoms, 14 bands, 247 irreducible k-points): 10 s on 4 vCPUs (AMD EPYC).", "BoltzTraP2, band interpolation and search for valleys (8 atoms, 14 bands, 247 irreducible k-points): 4 s on 4 vCPUs (AMD EPYC).", "Together these used 8.9 vCPU-minutes."]}}